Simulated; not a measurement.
{"formula": "BaPdIn6", "space_group": "P4/mmm", "property": "orbital make-up of the electronic states", "method": {"name": "r²SCAN, with Löwdin's projections of the states", "program": "our DFT code", "known_error": "In our tests on 61 crystals, our DFT code and VASP agreed within 0.05 eV on a centre and 1 point on a share nine times in ten, but another choice of orbitals often changes a share by 10 to 60% of itself, and typically moves a centre by 0.1 eV, or by 0.3 for an early metal's d and 0.7 for a metal's p."}, "notes": ["Our DFT code projects the states on free atoms' orbitals, made orthogonal by Löwdin's method, and our own script averages over energy, so counts and shares are approximate.", "A shell's centre is the mean energy of the middle 80% of its filled states, over all its element's atoms, and its marks are the means around their 10% and 90% points. Its count includes its share of the bonds, so a formally empty shell has one too.", "Energies are from the Fermi level, and states are counted down to −12 eV, or −17 for Ba 5p, In 5s and In 5p. A shell may have gaps between its marks, so its centre is a mean and needn't be a level. Weight in a distant band can pull a mark far out, and the centre too.", "Densities of states are of both spins, and are converged to about 5%, except beside narrow peaks and in dips. Those at the Fermi level are averaged over about 0.1 eV, so beside a steep edge they take in its tail.", "The rest of the states lies in shells that aren't named, such as most elements' outer s, or in no orbital, as between the atoms. Most metals' empty p shells aren't projected on, so their neighbours' counts and shares take in part of that weight.", "The empty d shell of Ba is projected on for the shares, and not for the counts.", "The d shell of Ba is wide enough to take in part of the neighbours' states, so its weight at the Fermi level can be too high.", "These states are calculated without spin–orbit coupling, which would split Ba 5p and In 5p."], "structure": {"cell": {"a": 4.828, "c": 9.125}, "sites": [["Ba", "1a", 0, 0, 0], ["Pd", "1b", 0, 0, 0.5], ["In", "2h", 0.5, 0.5, 0.1533], ["In", "4i", 0, 0.5, 0.3381]], "relaxed_in": "r²SCAN", "starting_structure": "a calculated one from the Open Quantum Materials Database"}, "values": {"filled_shells": {"Ba 5p": {"electrons_per_atom": 5.9, "centre_eV": -14.12, "lower_mark_eV": -14.3, "upper_mark_eV": -13.7}, "Pd 4d": {"electrons_per_atom": 9.3, "centre_eV": -3.23, "lower_mark_eV": -4.4, "upper_mark_eV": -2.0}, "In 5s": {"electrons_per_atom": 1.1, "centre_eV": -5.83, "lower_mark_eV": -8.5, "upper_mark_eV": -2.1}, "In 5p": {"electrons_per_atom": 2.2, "centre_eV": -3.02, "lower_mark_eV": -7.4, "upper_mark_eV": -0.6}}, "states_at_the_fermi_level_per_eV_per_atom": 0.3, "mean_states_per_eV_per_atom_in_ranges_from_the_fermi_level": {"−1.5 to 0 eV": 0.4, "−0.3 to 0 eV": 0.32, "0 to 0.3 eV": 0.36, "0 to 1.5 eV": 0.35}, "shares_at_the_fermi_level_percent": {"In 5p": 62, "Ba 5d": 14, "In 5s": 14, "Pd 4d": 6, "the rest": 4}, "states_at_the_fermi_level_per_eV_per_atom_of_its_element": {"Ba 5d": 0.34, "Pd 4d": 0.14, "In 5s": 0.055, "In 5p": 0.25}}, "ground_state": {"method": "r²SCAN", "program": "our DFT code", "energy_above_hull_meV_per_atom": 12, "magnetic_order": "none"}, "notes_on_the_results": {"notes": ["Within 1.5 eV of the Fermi level the density of states, per eV and atom and averaged over about 0.1 eV, is highest (0.56) at +1.40 eV. Within 1.5 eV of the Fermi level it is lowest (0.23) at +0.85 eV."]}, "run_times": {"this_property": ["Our DFT code, r²SCAN single point with density of states, 2 runs (8 atoms, 256 k-points, 1,568-point k-mesh for the density of states): 16 to 21 s each on 16 vCPUs (AMD EPYC).", "Of these, the runs added for the analysis of the shells (methods run: r²SCAN) used 5.6 vCPU-minutes.", "Of these, the runs added for the analysis of the Fermi level (methods run: r²SCAN) used 4.3 vCPU-minutes.", "A calculation may also rest on runs that weren't added for it."]}}